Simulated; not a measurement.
{"formula": "ScCuIn5", "space_group": "P4/mmm", "property": "relaxed structure and formation energy", "method": {"name": "r²SCAN", "program": "dft", "known_error": "On alloys and other crystals with few anions or none in our tests, it missed measured formation enthalpies by 0.05 eV per atom and volumes by 1.5% on average. Its competing phases and elements may have used any of our builds. Put on one zero, their energies agreed within 0.13 meV per atom in nine of ten, but about one magnetic run in fifty ended in another state."}, "notes": ["A learned potential took the relaxation's first steps, and DFT finished it. No distortion of lower symmetry was looked for, except any that an order of spins or orbitals brings, so the crystal may be unstable against one.", "The hull is built from a list of measured and predicted phases of these elements, in the same method. Most of those were relaxed by a learned potential and then loosely by DFT, which in a few left the potential's cell as it was.", "In our tests the cohesive energies of 22 transition metals missed by 0.4 eV per atom on average, and a compound carries its elements' errors in proportion.", "The states at the Fermi level are averaged over about 0.1 eV.", "A label such as In1 counts that element's sites, in the structure's order.", "The formation energy is relative to hcp Sc (ferromagnetic in r²SCAN, unlike the real metal; the moments lower that metal by about 40 meV per Sc atom), fcc Cu and tetragonal In.", "Our list of phases has no other structure of this formula, so none was compared."], "values": {"formation_energy_eV_per_atom": -0.22, "energy_above_hull_meV_per_atom": 40, "cohesive_energy_eV_per_atom": 3.07, "band_gap_eV": 0.0, "states_at_fermi_level_per_eV_per_atom": 0.38, "unenhanced_sommerfeld_coefficient_mJ_per_K2_per_mol_of_atoms": 0.88, "density_g_per_cm3": 7.34, "volume_Å3_per_atom": 22.08, "magnetic_order": "none", "dimensions_of_bonding": 3, "is_polar": false, "nearest_neighbours_Å": {"Cu–In": 2.74, "In–In": 3.01, "Sc–In": 3.15}, "neighbours": {"Sc": "12 In (8 at 3.15 and 4 at 3.25 Å)", "Cu": "8 In at 2.74 Å [cube]", "In1": "8 In at 3.15 Å and 4 Sc at 3.25 Å [cuboctahedron]", "In2": "2 Cu at 2.74 Å, 7 In (1 at 3.01, 2 at 3.15 and 4 at 3.25 Å) and 2 Sc at 3.15 Å"}, "shortest_distances_of_other_pairs_Å": {"Sc–Cu": 3.66}, "lowest_mixture_of_other_formulas": [{"formula": "ScIn3", "space_group": "Pm-3m", "share_of_atoms": 0.571, "formation_energy_eV_per_atom": -0.396, "structure_is_from": "the Materials Project"}, {"formula": "CuIn2", "space_group": "Fm-3m", "share_of_atoms": 0.429, "formation_energy_eV_per_atom": -0.078, "structure_is_by_analogy": true}], "energy_above_that_mixture_meV_per_atom": 40}, "structure": {"cell": {"a": 4.594, "c": 7.321}, "sites": [["Sc", "1a", 0, 0, 0], ["Cu", "1b", 0, 0, 0.5], ["In", "1c", 0.5, 0.5, 0], ["In", "4i", 0, 0.5, 0.2947]], "relaxed_in": "r²SCAN", "before_relaxation": {"source": "a calculated one from the Alexandria database", "space_group": "P4/mmm", "cell": {"a": 4.629, "c": 7.465}, "sites": [["Sc", "1a", 0, 0, 0], ["Cu", "1b", 0, 0, 0.5], ["In", "1c", 0.5, 0.5, 0], ["In", "4i", 0, 0.5, 0.2943]]}}, "notes_on_the_results": {"notes": ["No lower state came from starting with parallel or opposed spins."]}, "run_times": {"relaxation_and_ground_state": ["The learned potential PET-MAD, first guess at the structure, which DFT may not use (7 atoms): 11 s on 4 vCPUs (AMD EPYC).", "r²SCAN single point, 10 runs: from 6 s (7 atoms, 256 k-points, light settings) to 23 s (14 atoms, 108 k-points, spin-polarised, light settings) on 4 vCPUs (AMD EPYC), summing to 2.3 min.", "r²SCAN relaxation (7 atoms, 256 k-points, 8 steps): 23 s on 4 vCPUs (AMD EPYC).", "r²SCAN relaxation (7 atoms, 576 k-points, 4 steps): 9 s on 16 vCPUs (AMD EPYC).", "r²SCAN single point with band energies (7 atoms, 294 k-points, bands at 157 k-points): 15 s on 4 vCPUs (AMD EPYC).", "Together these used 15 vCPU-minutes."]}}